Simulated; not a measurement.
{"formula": "Ti11Co4Al9", "space_group": "Cmmm", "property": "plasma frequency and Fermi velocity", "method": {"name": "r²SCAN", "program": "The DFT code and BoltzTraP2 26.3.1", "known_error": "In our tests on 28 metals, its plasma frequencies missed the measured ones by 13% in the median and were mostly too high, most of all in the magnets Fe and FeSn, at 1.7 and 2.6 times the measured."}, "notes": ["BoltzTraP2 interpolated the bands from 9331 irreducible k-points. The sums over the Fermi surface are at 300 K, without spin–orbit coupling. The plasma frequency is Drude's, unscreened. All electrons are taken to have one mean free path λ, which isn't calculated. Correlations that make electrons heavier are left out.", "These are the figures of the magnetic order that is given, and can change much with that order.", "The remaining notes are on the crystal's structure and ground state.", "r²SCAN puts the magnetic metals Cr, Fe and Co too low in energy beside many of their compounds, so one that has been made can seem unstable, most of all where that element is among its competing phases.", "r²SCAN can give a metal moments that are too large, or that the real one lacks, and can choose the wrong order."], "structure": {"cell": {"a": 12.777, "b": 19.068, "c": 2.967}, "sites": [["Ti", "2a", 0, 0, 0], ["Ti", "4g", 0.3148, 0, 0], ["Ti", "4i", 0, 0.1554, 0], ["Ti", "4i", 0, 0.3766, 0], ["Ti", "8p", 0.2386, 0.1754, 0], ["Co", "8q", 0.1542, 0.3972, 0.5], ["Al", "2c", 0.5, 0, 0.5], ["Al", "8q", 0.1038, 0.2631, 0.5], ["Al", "8q", 0.147, 0.0716, 0.5]], "relaxed_in": "r²SCAN", "starting_structure": "a calculated one from the Alexandria database"}, "values": {"plasma_frequency_eV": 1.72, "rms_fermi_velocity_1e5_m_per_s": 1.93, "resistivity_times_mean_free_path_1e-16_ohm_m2": 36.5, "lowest_plasma_frequency_eV": 1.42, "highest_plasma_frequency_eV": 2.1, "resistivity_times_mean_free_path_along_best_axis_1e-16_ohm_m2": 28.0, "resistivity_times_mean_free_path_along_worst_axis_1e-16_ohm_m2": 44.8}, "ground_state": {"method": "r²SCAN", "program": "dft", "energy_above_hull_meV_per_atom": 16, "magnetic_order": "antiferromagnetic"}, "notes_on_the_results": {"notes": ["The plasma frequency is 2.10 eV along c, 1.57 along a and 1.42 along b, with a root mean square of 1.72. On their own k-mesh, these sums have 0.46 states per eV and atom at the Fermi level.", "The resistivity times λ is 28.0 × 10⁻¹⁶ Ω m² along c, 41.3 along a and 44.8 along b, with a harmonic mean of 36.5."]}, "run_times": {"this_property": ["r²SCAN single point with band energies, 46 runs (24 atoms, 240 k-points, spin-polarised): from 62 s (bands at 313 k-points) to 5.4 min (bands at 320 k-points) on 16 vCPUs, summing to 2.0 h.", "BoltzTraP2, band interpolation and Boltzmann transport, 4 runs (24 atoms): from 6 s (22 bands, 65 irreducible k-points) to 12 s (24 bands, 1,254 irreducible k-points) on 4 vCPUs (AMD EPYC), summing to 31 s.", "BoltzTraP2, band interpolation and Boltzmann transport, 2 runs (24 atoms, 24 bands): 34 s (3,333 irreducible k-points) and 4.6 min (9,331 irreducible k-points) on 32 vCPUs (AMD EPYC).", "Together these used 35 vCPU-hours."]}}